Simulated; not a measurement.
{"formula": "CsRbAg2HfTe4", "space_group": "P2", "property": "electric field gradients and quadrupole couplings", "method": {"name": "r²SCAN+rVV10", "program": "dft", "known_error": "In our tests on 74 crystals, 83 quadrupole couplings of various elements lay typically 10% from the measured ones, and within 25% four times in five, though small ones can be far off."}, "notes": ["The gradients are for atoms at rest. Vzz is the tensor's principal value of largest size. A coupling is the size of eQVzz/h, for the isotope's tabulated quadrupole moment Q (Stone, IAEA, INDC(NDS)-0833, 2021). A site's number counts its element's sites in the structure's order.", "Spin–orbit coupling is left out, which can move the gradients at and beside Hf and Te. In our tests it moved some heavy elements' by next to nothing, and Bi's in Bi₂Se₃ by over half.", "The remaining notes are on the crystal's structure and ground state.", "r²SCAN+rVV10 puts Cu's and Ag's filled d levels too high, so such a compound's gap is typically 0.6 to 1.1 eV too narrow, and can close."], "values": {"sites": {"Cs": {"Vzz_1e21_V_per_m2": -2.54, "asymmetry": 0.37, "isotope": "133Cs", "quadrupole_coupling_size_MHz": 0.21, "highest_NQR_line_MHz": 0.044}, "Rb": {"Vzz_1e21_V_per_m2": -1.8, "asymmetry": 0.54, "Vzz_axis": "at 23° to its shortest bond (to Te)", "isotope": "87Rb", "quadrupole_coupling_size_MHz": 5.81, "highest_NQR_line_MHz": 3.05}, "Ag1": {"Vzz_1e21_V_per_m2": -2.9, "asymmetry": 0.57}, "Ag2": {"Vzz_1e21_V_per_m2": -2.94, "asymmetry": 0.61}, "Hf": {"Vzz_1e21_V_per_m2": -1.71, "asymmetry": 0.14, "isotope": "177Hf", "quadrupole_coupling_size_MHz": 139, "highest_NQR_line_MHz": 29.8}, "Te1": {"Vzz_1e21_V_per_m2": 15.5, "asymmetry": 0.74}, "Te2": {"Vzz_1e21_V_per_m2": 15.1, "asymmetry": 0.77}}}, "structure": {"cell": {"a": 6.509, "b": 6.496, "c": 8.128, "beta": 112.74}, "sites": [["Cs", "1a", 0, 0, 0], ["Rb", "1c", 0.5, 0.4831, 0], ["Ag", "1b", 0, 0.7407, 0.5], ["Ag", "1d", 0.5, 0.2389, 0.5], ["Hf", "1d", 0.5, 0.7377, 0.5], ["Te", "2e", 0.1542, 0.4981, 0.2846], ["Te", "2e", 0.365, 0.9779, 0.7165]], "relaxed_in": "r²SCAN+rVV10", "starting_structure": "a calculated one from the Open Quantum Materials Database"}, "ground_state": {"method": "r²SCAN+rVV10", "program": "dft", "energy_above_hull_meV_per_atom": 2, "magnetic_order": "none"}, "run_times": {"this_property": ["r²SCAN+rVV10 single point with electric field gradients (9 atoms, 120 k-points): 86 s on 4 vCPUs (Intel Xeon)."]}}